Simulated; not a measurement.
{"material": "amorphous SiO₂/largely crystalline HfO₂ with an oxide layer of 50% Al and 50% Mg", "family": "dipole layers between amorphous silica and largely crystalline hafnia", "design": {"dopant": "Al", "codopant": "Mg", "share": 50}, "added_cations_1e14_per_cm2": {"Al": 3.63, "Mg": 3.63}, "method": "Learned potentials made this structure. NEP89 quenched the two films, and PET-MAD relaxed them, and then, with every mass set to 25 u, melted the middle of the stack at 5000 K, held it at 3200 K for 4.5 ps, cooled it to 1400 K in 9 ps and then to 100 K, and relaxed it. r²SCAN at 500 eV (PAW, Γ point, dipole correction) then relaxed it for up to 12 steps, towards 0.12 eV/Å. Atoms tagged 0 stayed where the potentials put them, and those tagged 2 moved as one body. The undoped stacks' and crystalline oxides' values were calculated beforehand in the DFT code, with the same PAW files. A threshold shift is the vacuum step of a blank, which is the same stack with a layer of HfO₂, less this stack's.", "check_against_measurements": "This method missed its check: for six elements, differences between mean shifts were 0.32 V off, where 0.25 was allowed and predicting no change gives 0.44. That supports a large change's direction, and not its size. The other quantities are unchecked. Measured with Al alone, in other stacks: +40 mV for each 10¹⁴/cm² (Suarez-Segovia et al., IEEE Electron Device Letters), and +0.12 V for 0.56 nm of its oxide (Zheng et al., IEEE Transactions on Electron Devices, 2022).", "limits": "There is no silicon channel, gate metal or fixed charge, and the layer was put at the interface by hand. The potentials have no explicit long-range electrostatics. PET-MAD's energies favour large dipoles more than r²SCAN's do, so it probably exaggerates differences between layers. The slab's free faces can set its gap. The melt's height is fixed by an assumed volume for each oxide, which the added thickness mostly repeats.", "note": "This is one small glass. Its step scatters from glass to glass by 0.6 to 1.2 V, depending on the layer, so only the mean of many is a prediction. A state's shares are as the DFT code divides it among the atoms, and another division would give other shares.", "zero_of_the_shifts": "The blank only adds HfO₂ to HfO₂, which should shift nothing, yet its vacuum step lies 0.26 ± 0.05 V from that of the stack with no layer, for an unknown cause. So the zero of these shifts is unsure by about that much, and those from the blank were mostly more negative than the measured ones.", "threshold_shift_of_all_cells_V": {"mean": -0.264, "standard_error": 0.083, "cells": 128, "mean_from_the_stack_with_no_layer": 0.0}, "r2SCAN": {"vacuum_step_hafnia_less_silica_eV": -0.098, "slab_gap_eV": 4.006, "highest_filled_state_shares": {"O": 0.95, "Si": 0.0, "Hf": 0.05, "Al": 0.0, "Mg": 0.0}, "lowest_empty_state_shares": {"O": 0.66, "Si": 0.22, "Hf": 0.02, "Al": 0.02, "Mg": 0.08}, "threshold_shift_V": -0.636, "largest_force_left_eV_per_angstrom": 0.05, "dopants": {"Al": {"effective_coordination_number": 4.3, "oxygen_bond_angstrom": 1.806, "share_of_its_oxygens_on_Si": 0.56, "share_of_its_oxygens_on_Hf": 0.31}, "Mg": {"effective_coordination_number": 3.52, "oxygen_bond_angstrom": 1.948, "share_of_its_oxygens_on_Si": 0.71, "share_of_its_oxygens_on_Hf": 0.21}}, "Si_O_Si_bridges": 41, "oxygens_on_one_Si": 14, "O_O_bonds": 0}, "structure_from_the_learned_potentials": {"cell_angstrom": [10.5, 10.5, 28.0], "elements": "O O Si O O O O O O O Si O O O Si Si O O Si Si O O Si Si O O Si O Si Si O Si Si Si Si Si O Si Si O Si O Si O O O O O Si O O O O O O Si O O O O O O O Si O O Si O O O O O O Hf Hf Hf O O O Hf O O O O O Hf O O O Hf Hf Hf O O O Hf O O O O O Hf O O O O O O O Hf O O O O Hf O Hf O O Hf Hf O O O Hf O O O O O Hf O Hf Hf Hf Hf O Hf O O O Hf O Hf Al Mg Mg Mg Mg O O O O O O O Al Al O Al O O", "tags": "101000101101001011110110100000111000111111111010111100001000001000010111221122212111221111121222212112122121221211111212211122222221111211122221111111111111111111", "positions_angstrom": [[8.634, 8.668, 10.049], [10.096, 2.97, 6.038], [1.992, 10.38, 11.088], [10.276, 7.886, 8.161], [8.275, 9.634, 7.518], [0.673, 5.413, 7.279], [8.319, 5.046, 10.38], [6.567, 9.819, 5.373], [1.207, 6.176, 9.712], [1.129, 1.263, 11.673], [7.968, 6.648, 6.387], [9.546, 9.225, 12.638], [10.433, 0.871, 7.582], [6.603, 4.826, 8.379], [8.275, 8.785, 11.649], [10.237, 1.318, 6.028], [8.133, 7.312, 12.385], [6.118, 1.902, 14.426], [6.781, 2.921, 11.454], [2.201, 5.626, 10.893], [8.426, 7.992, 5.531], [2.123, 3.968, 11.028], [5.654, 5.801, 15.765], [3.906, 7.888, 7.937], [1.922, 6.47, 12.284], [9.047, 0.356, 5.403], [1.273, 0.52, 8.413], [5.052, 3.951, 6.557], [8.095, 9.594, 5.905], [8.754, 8.41, 8.469], [5.934, 4.174, 10.859], [4.731, 7.264, 10.628], [1.218, 2.638, 10.691], [2.573, 0.771, 5.873], [4.541, 2.48, 7.008], [5.128, 10.182, 6.038], [3.473, 0.302, 10.899], [7.604, 2.58, 14.202], [2.015, 7.893, 13.117], [7.106, 9.834, 11.809], [6.706, 5.251, 9.907], [4.867, 7.838, 12.104], [4.931, 8.171, 13.709], [3.74, 5.98, 10.553], [3.322, 8.063, 14.071], [2.347, 10.496, 7.309], [5.876, 1.652, 11.769], [4.578, 6.407, 7.788], [9.034, 3.594, 9.918], [10.226, 3.277, 10.936], [6.223, 6.726, 10.242], [7.86, 2.532, 10.271], [7.896, 7.128, 7.956], [5.435, 1.147, 6.72], [3.135, 2.264, 6.212], [9.962, 4.317, 7.0], [7.53, 3.568, 12.785], [4.354, 2.448, 8.614], [2.32, 7.533, 7.698], [6.473, 6.124, 6.03], [8.878, 5.3, 6.277], [1.109, 0.936, 5.192], [4.224, 8.318, 9.487], [0.96, 6.769, 8.173], [9.624, 3.639, 8.447], [4.681, 8.892, 6.923], [5.628, 5.337, 7.18], [1.527, 1.991, 9.228], [3.78, 10.468, 5.114], [1.807, 9.139, 12.1], [5.61, 6.949, 14.587], [1.206, 9.997, 9.671], [5.641, 5.716, 20.876], [6.896, 2.214, 22.457], [8.473, 3.748, 17.339], [5.79, 2.272, 18.722], [8.364, 5.719, 21.062], [5.642, 2.215, 20.875], [5.604, 0.466, 22.832], [3.133, 7.568, 17.556], [5.602, 7.471, 22.831], [0.87, 3.747, 15.145], [9.698, 5.492, 17.04], [9.06, 7.676, 15.374], [0.349, 3.967, 22.823], [9.48, 7.467, 21.35], [1.84, 1.796, 17.009], [9.694, 7.488, 18.986], [7.019, 4.076, 18.7], [3.237, 0.452, 17.62], [8.426, 0.476, 17.742], [6.898, 9.213, 22.457], [9.729, 0.386, 19.283], [3.116, 2.218, 21.071], [5.644, 9.212, 20.874], [9.479, 3.967, 21.349], [0.35, 0.466, 22.824], [6.952, 7.373, 18.816], [8.366, 9.216, 21.063], [1.702, 4.061, 18.694], [4.586, 6.169, 16.987], [4.228, 7.47, 21.361], [9.732, 2.142, 17.369], [8.046, 7.465, 22.88], [2.791, 3.967, 22.883], [1.762, 7.472, 19.024], [5.603, 3.969, 22.832], [4.596, 3.976, 19.24], [8.043, 3.967, 22.876], [1.641, 9.216, 22.457], [9.699, 4.004, 19.168], [0.349, 7.467, 22.824], [8.327, 3.509, 15.253], [7.242, 2.068, 17.232], [5.733, 5.676, 18.759], [4.42, 7.42, 19.228], [0.742, 2.318, 18.721], [0.392, 5.711, 20.867], [3.233, 2.168, 14.681], [1.642, 5.715, 22.456], [6.898, 5.717, 22.457], [1.964, 9.264, 17.062], [4.468, 0.538, 19.233], [6.964, 0.438, 19.123], [9.479, 0.468, 21.351], [3.114, 9.219, 21.071], [2.79, 0.468, 22.886], [3.115, 5.718, 21.07], [0.389, 2.215, 20.869], [8.045, 0.466, 22.878], [4.23, 0.468, 21.362], [1.794, 0.445, 19.082], [8.431, 7.59, 17.274], [0.612, 9.249, 18.786], [5.897, 9.168, 18.756], [4.23, 3.969, 21.36], [5.556, 9.619, 13.945], [0.347, 5.545, 15.353], [1.666, 6.319, 16.724], [0.391, 9.212, 20.869], [8.362, 2.216, 21.063], [1.643, 2.216, 22.455], [2.788, 7.467, 22.884], [0.61, 5.672, 18.69], [1.604, 2.126, 15.267], [4.678, 1.447, 10.136], [0.588, 9.458, 15.615], [10.083, 0.582, 13.139], [8.452, 5.379, 12.46], [7.307, 9.292, 17.199], [0.807, 7.919, 14.212], [0.655, 0.703, 14.71], [4.63, 1.934, 17.048], [4.441, 9.216, 17.33], [9.877, 5.849, 13.606], [8.22, 1.198, 13.544], [9.5, 7.633, 13.681], [6.464, 0.387, 13.096], [9.841, 9.436, 17.178], [4.726, 2.629, 15.365], [7.042, 5.877, 16.673], [5.327, 4.308, 15.301]]}, "structure_after_r2SCAN": {"cell_angstrom": [10.5, 10.5, 28.0], "elements": "O O Si O O O O O O O Si O O O Si Si O O Si Si O O Si Si O O Si O Si Si O Si Si Si Si Si O Si Si O Si O Si O O O O O Si O O O O O O Si O O O O O O O Si O O Si O O O O O O Hf Hf Hf O O O Hf O O O O O Hf O O O Hf Hf Hf O O O Hf O O O O O Hf O O O O O O O Hf O O O O Hf O Hf O O Hf Hf O O O Hf O O O O O Hf O Hf Hf Hf Hf O Hf O O O Hf O Hf Al Mg Mg Mg Mg O O O O O O O Al Al O Al O O", "tags": "101000101101001011110110100000111000111111111010111100001000001000010111221122212111221111121222212112122121221211111212211122222221111211122221111111111111111111", "positions_angstrom": [[8.58, 8.699, 10.017], [10.096, 2.97, 6.038], [1.942, 10.344, 11.064], [10.276, 7.886, 8.161], [8.275, 9.634, 7.518], [0.673, 5.413, 7.279], [8.277, 5.044, 10.372], [6.567, 9.819, 5.373], [1.166, 6.182, 9.71], [1.092, 1.231, 11.621], [7.968, 6.648, 6.387], [9.429, 9.235, 12.539], [10.433, 0.871, 7.582], [6.603, 4.826, 8.379], [8.14, 8.801, 11.588], [10.237, 1.318, 6.028], [7.971, 7.332, 12.297], [6.0, 1.894, 14.259], [6.671, 2.916, 11.332], [2.16, 5.61, 10.877], [8.426, 7.992, 5.531], [2.044, 3.963, 10.999], [5.503, 5.759, 15.544], [3.906, 7.888, 7.937], [1.91, 6.434, 12.275], [9.047, 0.356, 5.403], [1.273, 0.52, 8.413], [5.052, 3.951, 6.557], [8.095, 9.594, 5.905], [8.754, 8.41, 8.469], [5.849, 4.206, 10.801], [4.669, 7.259, 10.594], [1.173, 2.616, 10.666], [2.573, 0.771, 5.873], [4.541, 2.48, 7.008], [5.128, 10.182, 6.038], [3.431, 0.222, 10.866], [7.489, 2.576, 14.065], [1.935, 7.868, 13.078], [6.972, 9.853, 11.702], [6.672, 5.273, 9.896], [4.724, 7.874, 12.045], [4.825, 8.196, 13.642], [3.687, 5.972, 10.491], [3.224, 8.078, 14.052], [2.347, 10.496, 7.309], [5.778, 1.646, 11.645], [4.578, 6.407, 7.788], [8.979, 3.59, 9.898], [10.153, 3.181, 10.904], [6.172, 6.744, 10.224], [7.767, 2.545, 10.161], [7.896, 7.128, 7.956], [5.435, 1.147, 6.72], [3.135, 2.264, 6.212], [9.962, 4.317, 7.0], [7.424, 3.546, 12.655], [4.354, 2.448, 8.614], [2.32, 7.533, 7.698], [6.473, 6.124, 6.03], [8.878, 5.3, 6.277], [1.109, 0.936, 5.192], [4.202, 8.338, 9.466], [0.96, 6.769, 8.173], [9.624, 3.639, 8.447], [4.681, 8.892, 6.923], [5.628, 5.337, 7.18], [1.532, 1.987, 9.205], [3.78, 10.468, 5.114], [1.726, 9.089, 12.04], [5.54, 6.934, 14.402], [1.16, 9.98, 9.643], [5.399, 5.714, 20.595], [6.654, 2.212, 22.176], [8.275, 3.779, 17.152], [5.572, 2.278, 18.457], [8.122, 5.716, 20.782], [5.4, 2.213, 20.594], [5.362, 0.463, 22.551], [2.936, 7.56, 17.28], [5.36, 7.469, 22.551], [0.745, 3.718, 14.83], [9.551, 5.469, 16.793], [8.838, 7.634, 15.155], [0.107, 3.965, 22.543], [9.238, 7.465, 21.07], [1.671, 1.813, 16.747], [9.479, 7.488, 18.727], [6.802, 4.07, 18.501], [3.038, 0.437, 17.351], [8.21, 0.485, 17.472], [6.656, 9.211, 22.176], [9.51, 0.385, 19.002], [2.874, 2.215, 20.791], [5.402, 9.21, 20.593], [9.237, 3.964, 21.068], [0.108, 0.464, 22.544], [6.727, 7.365, 18.538], [8.124, 9.214, 20.783], [1.483, 4.042, 18.442], [4.412, 6.158, 16.715], [3.986, 7.467, 21.081], [9.53, 2.146, 17.101], [7.804, 7.463, 22.6], [2.549, 3.965, 22.603], [1.549, 7.466, 18.742], [5.361, 3.967, 22.552], [4.361, 3.971, 18.946], [7.801, 3.965, 22.595], [1.399, 9.213, 22.176], [9.481, 4.004, 18.907], [0.107, 7.464, 22.544], [8.212, 3.569, 15.049], [7.042, 2.105, 16.975], [5.513, 5.658, 18.515], [4.197, 7.414, 18.945], [0.533, 2.293, 18.449], [0.15, 5.709, 20.587], [3.097, 2.146, 14.379], [1.4, 5.712, 22.175], [6.656, 5.715, 22.176], [1.768, 9.254, 16.813], [4.249, 0.529, 18.955], [6.746, 0.446, 18.84], [9.237, 0.465, 21.07], [2.872, 9.217, 20.791], [2.548, 0.465, 22.606], [2.873, 5.716, 20.789], [0.147, 2.212, 20.589], [7.803, 0.463, 22.598], [3.988, 0.465, 21.082], [1.583, 0.434, 18.808], [8.227, 7.585, 17.046], [0.403, 9.244, 18.524], [5.684, 9.168, 18.481], [3.988, 3.967, 21.079], [5.446, 9.642, 13.87], [0.218, 5.496, 15.131], [1.531, 6.27, 16.459], [0.149, 9.21, 20.589], [8.12, 2.214, 20.782], [1.401, 2.214, 22.175], [2.546, 7.465, 22.604], [0.424, 5.661, 18.447], [1.481, 2.119, 15.003], [4.62, 1.344, 10.071], [0.408, 9.491, 15.404], [9.95, 0.611, 12.96], [8.234, 5.392, 12.465], [7.105, 9.284, 16.949], [0.682, 7.897, 14.108], [0.536, 0.694, 14.494], [4.435, 1.917, 16.774], [4.251, 9.207, 17.041], [9.804, 5.868, 13.365], [8.107, 1.189, 13.425], [9.396, 7.628, 13.52], [6.343, 0.397, 12.999], [9.633, 9.437, 16.914], [4.558, 2.616, 15.116], [6.881, 5.788, 16.455], [5.152, 4.294, 15.019]]}, "run_times": ["melt and quench of 2 cells with the learned potential PET-MAD, 64 runs (162 atoms): 2,383 to 5,736 s each on 4 vCPUs (AMD EPYC, Intel Xeon).", "r²SCAN relaxation, 128 runs (162 atoms): 90 to 1,083 s each on 16 vCPUs (AMD EPYC, Intel Xeon).", "HSE06 single point, 4 runs (162 atoms): 473 to 665 s each on 16 vCPUs (AMD EPYC, Intel Xeon)."]}